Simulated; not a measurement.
{"formula": "BaY2Zn3", "space_group": "P4/mmm", "property": "vacancy", "of": {"defect": "Y vacancy", "charge": 0}, "method": {"name": "r²SCAN supercell, relaxed in a fixed cell", "program": "dft", "known_error": "In 25 pure metals the vacancy's energy was 0.3 eV from the measured one on average and up to 1.1 eV off; no alloy or metallic compound was checked, and of magnetic compounds only two oxides, whose O vacancies were 0.3 and 0.9 eV too high."}, "caution": "The crystal's structure or ground state is in some doubt; see the notes after the results.", "structure": {"cell": {"a": 3.701, "c": 11.236}, "sites": [["Ba", "1a", 0, 0, 0], ["Y", "2g", 0, 0, 0.3463], ["Zn", "1d", 0.5, 0.5, 0.5], ["Zn", "2h", 0.5, 0.5, 0.2118]], "relaxed_in": "r²SCAN", "starting_structure": "a guess, made by putting other elements into a known structure and scaling its cell"}, "values": {"formation_energy_with_its_atom_put_in_its_element_eV": null, "element_as": null, "change_of_net_moment_muB": null}, "ground_state": {"method": "r²SCAN", "program": "dft", "energy_above_hull_meV_per_atom": 68, "magnetic_order": "none"}, "notes_on_the_results": {"notes": ["Its energy isn't settled. Of the 33 atoms over 5.1 Å away, it moves 4 by more than the 0.5 Å that is allowed. The largest such move is Zn's 0.82 Å, so the supercell may be too small for it, or the crystal unstable. In a supercell of 48 atoms that repeats every 10.5 Å, the calculation gave 1.51 eV for the vacancy, against hcp Y (space group P6_3/mmc, ferromagnetic in r²SCAN, unlike the real metal; the moments lower that metal by about 40 meV per Y atom). A lone vacancy's energy in this crystal may be very different, so nothing here counts as a value. A learned potential (PET-OMat) gave DFT its first guess.", "The remaining notes are on the crystal's structure and ground state.", "The crystal's relaxation moved far from the starting structure."]}, "run_times": {"this_property": ["The learned potential PET-OMat, relaxations of a supercell with a vacancy (47 atoms, 1 defect position): 39 s on 16 vCPUs (AMD EPYC).", "r²SCAN relaxation in a fixed cell, 4 runs (3×3×3 k-mesh): from 54 s (48 atoms, 8 steps) to 6.1 min (47 atoms, 12 steps) on 16 vCPUs (Intel Xeon), summing to 11 min.", "r²SCAN single point, 2 runs (6 atoms): 11 s (216 k-points) and 28 s (1,024 k-points) on 4 vCPUs (Intel Xeon).", "r²SCAN single point, 2 runs (47 atoms): 41 s (3×3×3 k-mesh) and 1.7 min (128 k-points) on 16 vCPUs (Intel Xeon).", "Together these used 3.7 vCPU-hours.", "Its runs, timed or not, include those on the perfect crystal, but not any shared ones behind its element's energy."]}}